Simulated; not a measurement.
{"formula": "NdGaO3", "space_group": "Pnma", "property": "relaxed structure and ground state", "method": {"name": "r²SCAN", "program": "VASP 6.6.1", "in_general": "The crystal is relaxed with density functional theory in VASP, a plane-wave PAW code, using r²SCAN, a meta-GGA functional, with spin. DFT starts from a learned potential's guess (PET-MAD or PET-OMat) where that lies near the starting structure, and from the starting structure too where the guess goes far. A few collinear magnetic orders are tried wherever a moment survives, and the relaxation keeps the starting symmetry unless such an order lowers it. All this is at 0 K, for perfectly ordered crystals, without zero-point energy, spin–orbit coupling, a Hubbard U or long-range dispersion forces. VASP gives the energies, forces and stresses, and our own optimiser moves the atoms and the cell, with the stress corrected for the finite cutoff.", "caveats": ["Holding 4f in the core leaves false steps in formation energy. Beyond La's own error against measurement, our sesquioxides in plain r²SCAN are bound too weakly by 0.4 eV for each Pr, 0.2 for Nd and 0.1 for Sm, Gd or Lu, and too strongly by 0.1 for Tb to Er and 0.25 for Tm.", "The steps are smaller in halides and alloys. The energy above competing phases mostly cancels these steps. A frozen 4f shell overstates the lanthanides' contraction. In our r²SCAN tests against measured cells, insulators' volumes were typically 2% too large with Pr or Nd and 1 to 2% too small with Dy to Tm, against 0.5% too large with Y, La or Lu.", "Our PAW files hold the 4f electrons of Nd in the core, as those of a trivalent ion, so its 4f moments and levels are left out unless a method treats that shell by name."]}, "notes": ["Nd is calculated as trivalent, with its 4f electrons held in the core, so their moment and levels are left out.", "Holding 4f in the core leaves false steps in formation energy. Beyond La's own error against measurement, our sesquioxides in plain r²SCAN are bound too weakly by 0.4 eV for each Pr, 0.2 for Nd and 0.1 for Sm, Gd or Lu, and too strongly by 0.1 for Tb to Er and 0.25 for Tm. The steps are smaller in halides and alloys. The energy above competing phases mostly cancels these steps. A frozen 4f shell overstates the lanthanides' contraction. In our r²SCAN tests against measured cells, insulators' volumes were typically 2% too large with Pr or Nd and 1 to 2% too small with Dy to Tm, against 0.5% too large with Y, La or Lu."], "values": {"volume_Å3_per_atom": 11.61, "density_g_per_cm3": 7.49, "formation_energy_eV_per_atom": -2.928, "band_gap_eV": 4.48, "least_direct_gap_eV": 4.6, "magnetic_order_without_4f_moments": "none"}, "structure": {"cell": {"a": 5.527, "b": 7.731, "c": 5.434}, "sites": [["Nd", "4c", 0.046, 0.25, 0.489], ["Ga", "4a", 0, 0, 0], ["O", "4c", 0.4815, 0.25, 0.5812], ["O", "8d", 0.2104, 0.5436, 0.7113]], "relaxed_in": "r²SCAN", "starting_structure": "a measured one from the Crystallography Open Database", "before_relaxation": {"space_group": "Pnma", "cell": {"a": 5.495, "b": 7.687, "c": 5.418}, "sites": [["Nd", "4c", 0.0427, 0.25, 0.4909], ["Ga", "4a", 0, 0, 0], ["O", "4c", 0.4819, 0.25, 0.5803], ["O", "8d", 0.2092, 0.5426, 0.7098]]}}, "measured": ["Measured at an unlisted temperature: a = 5.495 Å, b = 7.687 Å and c = 5.418 Å (Vasylechko et al., Journal of Alloys and Compounds 297, 46, 2000; COD 1522094). The relaxed volume is 1.5% larger. In the measured cell, the relaxed fractional coordinates put every atom within 0.03 Å of its measured place."], "notes_on_the_results": {"notes": ["Relaxed NdGaO₃: space group Pnma, 20 atoms in the primitive cell, 11.61 Å³ per atom, 7.49 g/cm³", "Neighbours: Nd has 8 O at 2.36 to 2.73 Å [2 more O at 3.12 to 3.16 Å]. Ga has 6 O (4 at 1.98 and 2 at 2.00 Å) [GaO₆ octahedron]. O1 has 2 Ga at 1.98 Å (154° apart) and 2 Nd at 2.36 and 2.46 Å. O2 has 2 Ga at 1.98 and 2.00 Å (154° apart) and 3 Nd (1 at 2.40, 1 at 2.58 and 1 at 2.73 Å). The shortest Nd–Ga distance is 3.17 Å, Nd–Nd 3.79 Å and Ga–Ga 3.87 Å.", "Formation energy: −2.928 eV per atom, from double hcp Nd (space group P6_3/mmc), α-Ga (space group Cmce) and O₂ molecules.", "Magnetism: no moments survive from a start with parallel spins. Nd's 4f moment is left out, since its 4f electrons are held in the core.", "Band gap (r²SCAN): 4.48 eV, indirect, from the zone-boundary point k = (0.5, 0, 0.5) to Γ. The least direct gap is 4.60 eV, at Γ. Here k is in the reciprocal axes of the conventional cell."]}, "run_times": {"this_calculation": ["The learned potential PET-OMat, first guess at the structure, which DFT may not use (20 atoms): 8 s on 4 vCPUs (AMD EPYC).", "VASP, r²SCAN single point (20 atoms, 24 k-points, spin-polarised, light settings): 7.4 min on 4 vCPUs (AMD EPYC).", "VASP, r²SCAN single point (20 atoms, 96 k-points): 2.4 min on 16 vCPUs (Intel Xeon).", "The learned potential PET-OMat, finite-difference Hessian to precondition DFT's relaxation (20 atoms): 11 s on 4 vCPUs (Intel Xeon).", "VASP, r²SCAN relaxation (20 atoms, 24 k-points, 2 steps): 2.6 min on 16 vCPUs (AMD EPYC).", "VASP, r²SCAN single point with band energies (20 atoms, 36 k-points, bands at 78 k-points): 4.9 min on 16 vCPUs (Intel Xeon).", "Together these used 3.1 vCPU-hours."]}}